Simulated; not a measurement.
{"material": "amorphous SiO₂/largely crystalline HfO₂ with an oxide layer of 75% Ho and 25% Ge", "family": "dipole layers between amorphous silica and largely crystalline hafnia", "design": {"dopant": "Ho", "codopant": "Ge", "share": 25}, "added_cations_1e14_per_cm2": {"Ge": 1.81, "Ho": 5.44}, "method": "Learned potentials made this structure. NEP89 quenched the two films, and PET-MAD relaxed them, and then, with every mass set to 25 u, melted the middle of the stack at 5000 K, held it at 3200 K for 4.5 ps, cooled it to 1400 K in 9 ps and then to 100 K, and relaxed it. r²SCAN in our DFT code at 500 eV (PAW, Γ point, dipole correction) then relaxed it for up to 12 steps, towards 0.12 eV/Å. Atoms tagged 0 stayed where the potentials put them, and those tagged 2 moved as one body. The undoped stacks' and crystalline oxides' values were calculated beforehand in our DFT code, with the same PAW files. A threshold shift is the vacuum step of a blank, which is the same stack with a layer of HfO₂, less this stack's. The learned potential is poor for open 4f shells, so it melted Y in place of Ho, and only the DFT relaxation tells the two apart. There Ho is trivalent, with its 4f electrons held in the core, so their levels are left out of the gap.", "check_against_measurements": "This method missed its check: for six elements, differences between mean shifts were 0.32 V off, where 0.25 was allowed and predicting no change gives 0.44. That supports a large change's direction, and not its size. The other quantities are unchecked. No measured shift was compared for Ge. No measured shift was compared for Ho.", "limits": "There is no silicon channel, gate metal or fixed charge, and the layer was put at the interface by hand. The potentials have no explicit long-range electrostatics. PET-MAD's energies favour large dipoles more than r²SCAN's do, so it probably exaggerates differences between layers. The slab's free faces can set its gap. The melt's height is fixed by an assumed volume for each oxide, which the added thickness mostly repeats.", "note": "This is one small glass. Its step scatters from glass to glass by 0.6 to 1.2 V, depending on the layer, so only the mean of many is a prediction. A state's shares are as our DFT code divides it among the atoms, and another division would give other shares.", "caution": "Some of these results are doubtful; see the notes after them.", "zero_of_the_shifts": "The blank only adds HfO₂ to HfO₂, which should shift nothing, yet its vacuum step lies 0.26 ± 0.05 V from that of the stack with no layer, for an unknown cause. So the zero of these shifts is unsure by about that much, and those from the blank were mostly more negative than the measured ones.", "threshold_shift_of_all_cells_V": {"mean": -0.332, "standard_error": 0.077, "cells": 127, "mean_from_the_stack_with_no_layer": -0.067}, "r2SCAN": {"vacuum_step_hafnia_less_silica_eV": -0.858, "slab_gap_eV": 4.509, "highest_filled_state_shares": {"Si": 0.0, "O": 0.95, "Hf": 0.04, "Ge": 0.0, "Ho": 0.0}, "lowest_empty_state_shares": {"Si": 0.05, "O": 0.54, "Hf": 0.25, "Ge": 0.07, "Ho": 0.09}, "threshold_shift_V": -0.974, "largest_force_left_eV_per_angstrom": 0.111, "dopants": {"Ge": {"effective_coordination_number": 4.39, "oxygen_bond_angstrom": 1.784, "share_of_its_oxygens_on_Si": 0.56, "share_of_its_oxygens_on_Hf": 0.11}, "Ho": {"effective_coordination_number": 5.75, "oxygen_bond_angstrom": 2.27, "share_of_its_oxygens_on_Si": 0.17, "share_of_its_oxygens_on_Hf": 0.7}}, "Si_O_Si_bridges": 44, "oxygens_on_one_Si": 8, "O_O_bonds": 0}, "structure_from_the_learned_potentials": {"cell_angstrom": [10.5, 10.5, 29.0], "elements": "Si O O O O Si O Si O O O O O O O O Si O O O O Si Si O Si Si Si Si O O O O O O O O O Si O O O Si Si O O O Si O Si Si Si Si O O Si O O O O O O O Si Si O O Si Si O Si O O Hf O O O Hf O O Hf O Hf Hf Hf O O O Hf Hf Hf O O O O O O O O O O O Hf O Hf Hf O O O Hf Hf O Hf O Hf O O O O O Hf Hf O O O O O Hf O O O O Hf Hf O Hf O O O O O O O Hf Hf O Ge O O O Ho O Ho O O O Ho Ho O Ho O O O O Ho Ge", "tags": "111110011001101000000000011101110111111111001001100110110110101100000001212111111121211212121212122122221121111111212222212221112212211122221222111111111111111111111", "positions_angstrom": [[0.45, 7.444, 13.424], [5.603, 3.133, 10.304], [7.778, 1.83, 13.732], [0.8, 6.554, 12.134], [4.108, 10.324, 10.421], [8.188, 0.898, 6.808], [1.486, 5.811, 5.159], [2.811, 0.391, 11.163], [1.433, 4.03, 12.292], [5.612, 6.841, 7.156], [10.018, 4.666, 8.418], [8.231, 3.328, 9.86], [9.993, 2.579, 11.803], [2.063, 1.444, 7.779], [8.578, 8.82, 10.576], [3.98, 1.221, 5.83], [5.26, 0.381, 6.401], [0.76, 6.857, 7.474], [5.217, 0.581, 8.002], [10.128, 4.132, 5.912], [8.543, 2.496, 7.135], [6.962, 6.324, 7.954], [1.515, 7.2, 6.068], [6.756, 0.891, 5.996], [4.861, 9.972, 9.11], [1.702, 5.399, 11.44], [9.196, 2.144, 10.468], [7.274, 0.891, 12.464], [9.312, 0.175, 5.834], [3.304, 1.959, 11.279], [5.368, 6.073, 13.298], [0.487, 10.347, 15.213], [3.102, 7.544, 6.282], [9.764, 8.495, 12.984], [5.722, 1.301, 12.232], [2.687, 9.955, 12.456], [6.266, 9.427, 9.711], [0.608, 2.765, 12.983], [1.607, 0.159, 10.091], [10.187, 1.564, 9.295], [6.552, 5.403, 9.238], [4.807, 2.485, 11.577], [1.259, 4.335, 5.872], [4.125, 8.691, 8.417], [1.476, 5.507, 9.837], [7.865, 5.227, 7.089], [2.407, 1.551, 6.149], [5.647, 9.917, 16.425], [6.934, 5.74, 12.962], [0.943, 5.465, 8.295], [9.067, 4.085, 7.167], [7.744, 9.141, 9.175], [7.11, 4.791, 11.682], [0.387, 9.993, 7.698], [8.341, 8.57, 12.184], [1.436, 1.405, 13.232], [1.448, 0.438, 5.453], [7.482, 9.814, 12.815], [3.217, 5.05, 14.354], [7.754, 7.709, 8.387], [8.111, 1.088, 11.084], [8.077, 10.421, 8.153], [6.876, 4.158, 10.224], [4.071, 5.107, 13.002], [0.643, 8.482, 5.516], [5.111, 9.277, 6.077], [0.287, 9.986, 6.075], [4.492, 8.036, 6.96], [2.027, 2.975, 5.415], [0.948, 0.635, 8.699], [1.867, 4.512, 7.375], [3.272, 5.704, 11.726], [8.398, 9.906, 22.303], [8.603, 9.942, 16.447], [4.518, 9.899, 23.789], [6.015, 1.485, 17.913], [9.976, 1.125, 19.711], [0.102, 3.205, 14.484], [5.982, 2.933, 20.003], [2.248, 6.478, 18.444], [0.949, 4.71, 17.825], [4.97, 8.26, 19.752], [0.564, 1.144, 23.4], [2.104, 9.956, 18.617], [7.283, 1.157, 22.019], [8.657, 6.454, 20.19], [8.965, 7.504, 17.811], [5.815, 1.152, 23.413], [7.192, 6.374, 18.08], [3.156, 6.39, 22.308], [3.41, 9.914, 20.196], [1.709, 9.892, 23.827], [3.592, 8.345, 18.179], [4.518, 6.394, 23.79], [3.446, 6.504, 20.141], [1.71, 6.389, 23.827], [8.625, 1.283, 18.207], [6.963, 6.406, 23.841], [1.713, 2.891, 23.826], [2.789, 6.437, 16.475], [4.568, 4.65, 21.825], [0.566, 8.143, 23.404], [4.564, 1.147, 21.828], [0.565, 4.642, 23.403], [2.16, 2.953, 18.377], [7.512, 4.832, 14.206], [4.521, 2.902, 23.782], [6.044, 4.474, 17.975], [7.434, 2.988, 18.454], [9.848, 8.094, 19.618], [5.546, 3.022, 15.271], [4.815, 1.248, 19.726], [8.101, 2.873, 16.255], [10.005, 4.734, 19.644], [9.811, 1.156, 21.816], [3.377, 2.88, 20.119], [9.815, 8.151, 21.82], [4.568, 8.142, 21.831], [9.768, 9.906, 23.774], [5.814, 4.652, 23.415], [8.401, 6.406, 22.308], [3.23, 10.199, 15.205], [7.286, 8.154, 22.023], [6.964, 2.903, 23.835], [6.96, 9.903, 23.832], [8.694, 9.825, 20.014], [4.861, 4.653, 19.776], [5.922, 10.108, 19.765], [2.037, 1.142, 22.012], [9.769, 6.4, 23.781], [8.644, 2.92, 20.165], [8.399, 2.906, 22.304], [3.154, 9.893, 22.31], [3.397, 1.097, 18.184], [7.101, 10.138, 17.825], [0.678, 6.441, 19.76], [9.812, 4.654, 21.819], [2.041, 8.141, 22.018], [7.286, 4.659, 22.024], [2.037, 4.642, 22.013], [0.827, 1.114, 17.96], [9.771, 2.902, 23.776], [5.817, 8.149, 23.417], [3.154, 2.894, 22.305], [0.691, 9.914, 19.965], [1.859, 10.233, 14.032], [5.823, 6.604, 16.477], [4.674, 3.644, 12.683], [6.525, 8.278, 18.372], [10.136, 8.417, 16.106], [0.989, 8.327, 17.917], [4.326, 8.212, 16.053], [0.613, 2.952, 19.739], [10.483, 6.551, 14.728], [7.635, 7.162, 12.63], [1.302, 4.817, 15.499], [4.428, 1.29, 16.152], [1.594, 8.361, 14.113], [9.758, 1.339, 16.156], [2.789, 3.079, 16.405], [5.95, 6.36, 19.751], [8.578, 4.711, 18.233], [3.45, 4.7, 18.348], [4.512, 4.802, 16.292], [7.227, 3.177, 14.788]]}, "structure_after_r2SCAN": {"cell_angstrom": [10.5, 10.5, 29.0], "elements": "Si O O O O Si O Si O O O O O O O O Si O O O O Si Si O Si Si Si Si O O O O O O O O O Si O O O Si Si O O O Si O Si Si Si Si O O Si O O O O O O O Si Si O O Si Si O Si O O Hf O O O Hf O O Hf O Hf Hf Hf O O O Hf Hf Hf O O O O O O O O O O O Hf O Hf Hf O O O Hf Hf O Hf O Hf O O O O O Hf Hf O O O O O Hf O O O O Hf Hf O Hf O O O O O O O Hf Hf O Ge O O O Ho O Ho O O O Ho Ho O Ho O O O O Ho Ge", "tags": "111110011001101000000000011101110111111111001001100110110110101100000001212111111121211212121212122122221121111111212222212221112212211122221222111111111111111111111", "positions_angstrom": [[0.513, 7.974, 13.276], [5.685, 3.222, 10.2], [7.727, 2.216, 13.648], [1.007, 7.199, 11.952], [4.13, 10.337, 10.431], [8.188, 0.898, 6.808], [1.486, 5.811, 5.159], [2.86, 0.562, 11.057], [1.31, 4.634, 12.345], [5.612, 6.841, 7.156], [10.018, 4.666, 8.418], [8.272, 3.42, 9.713], [10.122, 2.888, 11.631], [2.063, 1.444, 7.779], [8.657, 9.084, 10.479], [3.98, 1.221, 5.83], [5.26, 0.381, 6.401], [0.76, 6.857, 7.474], [5.217, 0.581, 8.002], [10.128, 4.132, 5.912], [8.543, 2.496, 7.135], [6.962, 6.324, 7.954], [1.515, 7.2, 6.068], [6.756, 0.891, 5.996], [4.861, 9.972, 9.11], [1.726, 5.869, 11.364], [9.258, 2.303, 10.403], [7.242, 1.184, 12.449], [9.312, 0.175, 5.834], [3.338, 2.125, 10.966], [5.476, 6.318, 12.927], [0.278, 10.993, 14.848], [3.102, 7.544, 6.282], [9.757, 8.963, 12.881], [5.672, 1.551, 12.206], [2.721, 10.382, 12.486], [6.262, 9.406, 9.694], [0.617, 3.228, 12.882], [1.623, 0.176, 10.078], [10.204, 1.595, 9.268], [6.515, 5.474, 9.233], [4.781, 2.684, 11.429], [1.259, 4.335, 5.872], [4.125, 8.691, 8.417], [1.403, 5.692, 9.807], [7.865, 5.227, 7.089], [2.407, 1.551, 6.149], [5.61, 10.719, 16.002], [7.054, 6.032, 12.709], [0.943, 5.465, 8.295], [9.067, 4.085, 7.167], [7.737, 9.161, 9.132], [7.27, 4.894, 11.588], [0.387, 9.993, 7.698], [8.35, 8.913, 12.07], [1.653, 2.023, 13.143], [1.448, 0.438, 5.453], [7.414, 10.082, 12.746], [3.26, 5.601, 14.044], [7.754, 7.709, 8.387], [8.16, 1.34, 11.121], [8.077, 10.421, 8.153], [6.946, 4.234, 10.157], [4.122, 5.444, 12.717], [0.643, 8.482, 5.516], [5.111, 9.277, 6.077], [0.287, 9.986, 6.075], [4.492, 8.036, 6.96], [2.027, 2.975, 5.415], [0.948, 0.635, 8.699], [1.867, 4.512, 7.375], [3.33, 6.034, 11.438], [8.322, 10.725, 21.901], [8.543, 10.642, 16.158], [4.441, 10.718, 23.388], [5.922, 2.271, 17.544], [9.934, 1.899, 19.34], [0.014, 3.635, 14.345], [5.917, 3.714, 19.648], [2.186, 7.247, 18.022], [0.912, 5.465, 17.432], [4.889, 9.042, 19.364], [0.487, 1.964, 22.998], [2.048, 10.725, 18.162], [7.207, 1.976, 21.618], [8.582, 7.255, 19.79], [8.887, 8.252, 17.438], [5.739, 1.971, 23.012], [7.127, 7.147, 17.708], [3.079, 7.209, 21.907], [3.329, 10.703, 19.78], [1.632, 10.711, 23.426], [3.526, 9.114, 17.783], [4.441, 7.213, 23.389], [3.366, 7.318, 19.731], [1.634, 7.209, 23.426], [8.536, 2.006, 17.918], [6.887, 7.225, 23.44], [1.636, 3.71, 23.425], [2.824, 7.138, 16.082], [4.491, 5.469, 21.424], [0.49, 8.962, 23.003], [4.488, 1.966, 21.426], [0.488, 5.462, 23.002], [2.105, 3.734, 18.03], [7.661, 5.301, 14.02], [4.444, 3.721, 23.381], [5.998, 5.251, 17.617], [7.375, 3.757, 18.105], [9.782, 8.886, 19.218], [5.494, 3.72, 14.951], [4.752, 2.027, 19.35], [8.039, 3.496, 16.032], [9.936, 5.528, 19.246], [9.734, 1.976, 21.414], [3.317, 3.683, 19.74], [9.739, 8.97, 21.419], [4.492, 8.961, 21.429], [9.692, 10.725, 23.372], [5.738, 5.471, 23.014], [8.325, 7.225, 21.907], [3.028, 10.87, 15.236], [7.21, 8.973, 21.621], [6.887, 3.723, 23.434], [6.884, 10.723, 23.431], [8.629, 10.593, 19.655], [4.81, 5.436, 19.395], [5.857, 10.885, 19.387], [1.961, 1.962, 21.61], [9.693, 7.22, 23.38], [8.591, 3.743, 19.782], [8.323, 3.726, 21.903], [3.077, 10.712, 21.909], [3.327, 1.889, 17.829], [7.016, 10.913, 17.452], [0.609, 7.229, 19.341], [9.736, 5.473, 21.418], [1.965, 8.96, 21.617], [7.209, 5.478, 21.623], [1.961, 5.461, 21.612], [0.765, 1.909, 17.571], [9.695, 3.721, 23.374], [5.74, 8.969, 23.016], [3.077, 3.713, 21.904], [0.634, 10.684, 19.52], [1.797, 10.837, 13.947], [5.811, 7.339, 16.061], [4.525, 3.908, 12.428], [6.401, 9.052, 17.936], [10.023, 9.072, 15.738], [0.921, 9.085, 17.48], [4.328, 8.962, 15.754], [0.55, 3.74, 19.364], [10.492, 7.028, 14.488], [7.731, 7.443, 12.356], [1.329, 5.369, 15.155], [4.342, 2.04, 15.852], [1.509, 8.952, 14.089], [9.697, 2.017, 15.893], [2.768, 3.814, 16.068], [5.876, 7.157, 19.37], [8.516, 5.488, 17.841], [3.409, 5.474, 17.968], [4.496, 5.564, 15.956], [7.189, 3.69, 14.56]]}, "notes_on_the_results": {"known_limit": "Where our DFT code holds a lanthanide's 4f shell in the core, it uses pslibrary's PAW files with an added f projector. That projector was set by agreement with VASP, so a repeat in VASP isn't wholly independent. "}, "run_times": ["melt and quench of 2 cells with the learned potential PET-MAD, 64 runs (165 atoms): 2,125 to 6,753 s each on 4 vCPUs (AMD EPYC, Intel Xeon).", "r²SCAN relaxation in our DFT code, 128 runs (165 atoms): 125 to 867 s each on 16 vCPUs (AMD EPYC, Intel Xeon).", "HSE06 single point in our DFT code, 4 runs (165 atoms): 452 to 1,089 s each on 16 vCPUs (AMD EPYC, Intel Xeon)."]}